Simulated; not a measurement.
{"formula": "Ca2Al2SiO7", "space_group": "P-42_1m", "property": "electric field gradients and quadrupole couplings", "method": {"name": "r²SCAN", "program": "dft", "known_error": "In our tests on 74 crystals, 83 quadrupole couplings of various elements lay typically 10% from the measured ones, and within 25% four times in five, though small ones can be far off."}, "notes": ["The gradients are for atoms at rest. Vzz is the tensor's principal value of largest size. A coupling is the size of eQVzz/h, for the isotope's tabulated quadrupole moment Q (Stone, IAEA, INDC(NDS)-0833, 2021). A site's number counts its element's sites in the structure's order.", "The remaining notes are on the crystal's structure and ground state.", "A real form can lie above another if it is made at high pressure or temperature. DFT can also misrank two forms, as r²SCAN puts rutile above anatase, and hcp Co above bcc.", "The gap in r²SCAN is typically 20 to 30% too narrow, by our tests."], "values": {"sites": {"Ca": {"Vzz_1e21_V_per_m2": -3.74, "asymmetry": 0.15, "isotope": "43Ca", "quadrupole_coupling_size_MHz": 3.69, "highest_NQR_line_MHz": 0.79}, "Al": {"Vzz_1e21_V_per_m2": -2.79, "asymmetry": 0.38, "Vzz_axis": "towards a neighbouring O", "isotope": "27Al", "quadrupole_coupling_size_MHz": 9.91, "highest_NQR_line_MHz": 2.89}, "Si": {"Vzz_1e21_V_per_m2": 1.34, "asymmetry": 0.0}, "O1": {"Vzz_1e21_V_per_m2": 1.2, "asymmetry": 0.63, "isotope": "17O", "quadrupole_coupling_size_MHz": 0.741, "highest_NQR_line_MHz": 0.209}, "O2": {"Vzz_1e21_V_per_m2": 1.39, "asymmetry": 0.73, "isotope": "17O", "quadrupole_coupling_size_MHz": 0.861, "highest_NQR_line_MHz": 0.238}, "O3": {"Vzz_1e21_V_per_m2": 4.73, "asymmetry": 0.52, "isotope": "17O", "quadrupole_coupling_size_MHz": 2.93, "highest_NQR_line_MHz": 0.838}}}, "structure": {"cell": {"a": 7.605, "c": 5.121}, "sites": [["Ca", "4e", 0.1555, 0.6555, 0.4847], ["Al", "4e", 0.3556, 0.8556, 0.0262], ["Si", "2a", 0, 0, 0], ["O", "2c", 0, 0.5, 0.822], ["O", "4e", 0.3549, 0.8549, 0.6915], ["O", "8f", 0.0932, 0.151, 0.8213]], "relaxed_in": "r²SCAN", "starting_structure": "a calculated one from the Alexandria database"}, "ground_state": {"method": "r²SCAN", "program": "dft", "energy_above_hull_meV_per_atom": 23, "magnetic_order": "none"}, "notes_on_the_results": {"notes": ["By Löwdin's projections, Al's p orbital along the axis of Vzz holds 0.44 electrons, and the two across it 0.41 each on average. These counts move charge from anions to cations, so they compare only between sites with like neighbours, and to about 0.03 electron. In our tests an imbalance of under 0.2 electron followed the gradient poorly.", "The remaining notes are on the crystal's structure and ground state.", "The crystal lies 23 meV per atom above another structure of this formula, one from the Materials Project in space group P2_1."]}, "run_times": {"this_property": ["r²SCAN single point with electric field gradients (24 atoms, 128 k-points): 21 s on 4 vCPUs (AMD EPYC).", "r²SCAN single point (24 atoms, 128 k-points): 37 s on 4 vCPUs (AMD EPYC).", "Together these used 3.9 vCPU-minutes."]}}